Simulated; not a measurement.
{"material": "amorphous WO₃", "defect": "S in place of O", "method": "These results are calculated by density functional theory, in the hybrid HSE06 unless a key names another functional. The film is modelled by 6 periodic cells, with no surface, which were chosen from 7 for a low energy and a wide gap. First the learned potential PET-MAD-S 1.6 quenched them from the melt at about 70 K/ps, with springs to keep hot anions from pairing. r²SCAN then aged each by keeping whichever of over 100 local disturbances lowered it, and r²SCAN+rVV10 relaxed it to zero stress. Plain r²SCAN then relaxed its atoms once more. Each site is a random O atom of a cell. The film only relaxes about the defect, and isn't melted or annealed with it, so an impurity that was there during growth may be bonded otherwise. Our plane-wave PAW DFT code relaxed each charge at fixed volume and spin, first in r²SCAN (500 eV) from distorted starts and from the neighbouring charges' structures, and then in HSE06 (450 eV) from the best of those, at Γ. Spin–orbit coupling and zero-point motion are left out. Charged cells have Kumagai and Oba's correction, and vertical levels that of Gake et al., both in our own code, with the film's dielectric constants from perturbation theory in r²SCAN, at Γ in one to three of its cells.", "known_error": "In our tests, mostly on vacancies, H and main-group guests in oxides and nitrides, a site's thermodynamic level in HSE06 moved by 0.05 eV in VASP at the same structures (root mean square), by 0.2 in a cell four times as large, and by 0.2 with 60% more starts, which moved a mean of six sites by 0.1. Most hardly moved, and a few by 1 eV or more. Those starts moved HSE06's vertical levels by 0.4 eV, and formation energies in both HSE06 and r²SCAN by 0.2, apart from two sites in Si₃N₄. Where we compared them, HSE06's gaps of such cells lay from about 1.5 eV under measured ones (SiO₂ and AlN) to about 1 over (Nb₂O₅), so whether a level near an edge is in a real film's gap isn't settled.", "check_against_measurements": "In HSE06, eleven vertical levels in amorphous oxides were 0.9 eV from measured absorption, photoemission and detrapping energies (root mean square), which misses our bar of 0.6, though an absorption also has the attraction that these leave out. The error in a change was 1.2 eV, against 2.1 for predicting none. HSE06's thermodynamic levels in two silicate glasses failed against redox potentials in melts: under 80% of pairs were in order, and changes were worse than predicting none. A melt compensates each charge and these cells don't, and the errors follow the defect's charge, by about 1 eV for each unit.", "definitions": "A level is the Fermi level at which two relaxed charges are equal in energy, whatever barrier lies between them. A vertical level keeps the atoms of its first charge, and has no attraction between electron and hole. Each method's edges are its own highest filled and lowest empty levels of the same cell with nothing added. They can be tail states, and they and the film's own traps can lie on the miscoordinated atoms that a fast quench leaves. U is the level at which a charge gains an electron less that at which it loses one. It is given only at sites where every carrier is on or beside the defect, so its mean needn't be the difference of the mean levels. A carrier counts as spread if under about half of it lies in a sphere of 15 atoms' volume. So small a cell can't hold a shallow, hydrogen-like state. A state with no unpaired electron is spin-restricted. Each method has its own state of each charge, which is the lowest that it found, except that one with a spread carrier has to be 0.7 eV lower to count, and one with a carrier trapped elsewhere 0.5 eV. Charges that weren't tried can be lower, as the film itself can trap further carriers. A bond is any contact within 0.45 Å of the covalent radii's sum that no third atom bridges at over 80°. Formation energies have the Fermi level at the method's own valence edge, and exchange atoms with orthorhombic S₈ and O₂ molecules. They leave out what the glass itself gained, where undoing the defect shows a gain.", "charges_tried": ["+2", "+1", "0", "−1"], "sites": 6, "levels": [{"charges": "+2/+1", "above_valence_edge_in_hse06_ev": {"mean": 2.87, "standard_deviation": 0.34, "sites": 6}, "below_conduction_edge_in_hse06_ev": {"mean": 0.89, "standard_deviation": 0.42, "sites": 6}, "above_valence_edge_by_site_in_hse06_ev": [3.33, 2.27, 2.96, 2.86, 2.98, 2.85], "above_valence_edge_where_all_carriers_are_on_or_beside_the_defect_in_hse06_ev": {"mean": 2.85, "standard_deviation": 0.38, "sites": 5}, "above_valence_edge_in_r2scan_ev": {"mean": 2.06, "standard_deviation": 0.44, "sites": 6}, "notes_on_hse06": ["At 1 of the 6 sites a carrier lies mainly on the film's atoms beyond the defect's first neighbours at charge +1, in a trap that the film has anyway or that the defect made.", "At 1 of the 6 sites the spin changes on the atoms beside the S, and hardly on the S itself."]}, {"charges": "+1/0", "above_valence_edge_in_hse06_ev": {"mean": 1.88, "standard_deviation": 0.47, "sites": 6}, "below_conduction_edge_in_hse06_ev": {"mean": 1.88, "standard_deviation": 0.54, "sites": 6}, "above_valence_edge_by_site_in_hse06_ev": [2.07, 1.16, 1.49, 1.92, 2.3, 2.36], "above_valence_edge_where_all_carriers_are_on_or_beside_the_defect_in_hse06_ev": {"mean": 1.8, "standard_deviation": 0.48, "sites": 5}, "above_valence_edge_in_r2scan_ev": {"mean": 1.06, "standard_deviation": 0.39, "sites": 6}, "notes_on_hse06": ["At 1 of the 6 sites a carrier lies mainly on the film's atoms beyond the defect's first neighbours at charge +1, in a trap that the film has anyway or that the defect made.", "At 1 of the 6 sites the spin changes on the atoms beside the S, and hardly on the S itself."]}, {"charges": "0/−1", "above_valence_edge_in_hse06_ev": {"mean": 3.4, "standard_deviation": 0.26, "sites": 6}, "below_conduction_edge_in_hse06_ev": {"mean": 0.36, "standard_deviation": 0.13, "sites": 6}, "above_valence_edge_by_site_in_hse06_ev": [3.56, 3.8, 3.1, 3.46, 3.2, 3.3], "above_valence_edge_where_all_carriers_are_on_or_beside_the_defect_in_hse06_ev": {"mean": 3.37, "standard_deviation": 0.38, "sites": 3}, "above_valence_edge_in_r2scan_ev": {"mean": 2.62, "standard_deviation": 0.24, "sites": 6}, "notes_on_hse06": ["At 3 of the 6 sites a carrier lies mainly on the film's atoms beyond the defect's first neighbours at charge −1, in a trap that the film has anyway or that the defect made.", "At 3 of the 6 sites the spin changes on the atoms beside the S, and hardly on the S itself."]}, {"charges": "+2/0", "above_valence_edge_in_hse06_ev": {"mean": 2.38, "standard_deviation": 0.37, "sites": 6}, "below_conduction_edge_in_hse06_ev": {"mean": 1.39, "standard_deviation": 0.45, "sites": 6}, "above_valence_edge_by_site_in_hse06_ev": [2.7, 1.71, 2.22, 2.39, 2.64, 2.61], "above_valence_edge_in_r2scan_ev": {"mean": 1.56, "standard_deviation": 0.38, "sites": 6}}], "vertical_levels": [{"from_charge": "+1", "to_charge": "+2", "above_valence_edge_in_hse06_ev": {"mean": 0.36, "standard_deviation": 0.87, "sites": 4}, "below_conduction_edge_in_hse06_ev": {"mean": 3.41, "standard_deviation": 0.85, "sites": 4}, "above_valence_edge_by_site_in_hse06_ev": [0.16, null, -0.36, 0.01, null, 1.62], "notes_on_hse06": ["At 2 of the 6 sites there is no value, as a carrier lay away from the defect, the orbital nearest the gap wasn't the defect's, the changed state wasn't found on it, or a calculation failed. The mean leaves such sites out.", "At 1 of the 6 sites it lies within the valence band."]}, {"from_charge": "+1", "to_charge": "0", "above_valence_edge_in_hse06_ev": {"mean": 3.02, "standard_deviation": 0.63, "sites": 4}, "below_conduction_edge_in_hse06_ev": {"mean": 0.79, "standard_deviation": 0.62, "sites": 4}, "above_valence_edge_by_site_in_hse06_ev": [3.44, 2.37, 2.61, 3.66, null, null], "notes_on_hse06": ["At 2 of the 6 sites there is no value, as a carrier lay away from the defect, the orbital nearest the gap wasn't the defect's, the changed state wasn't found on it, or a calculation failed. The mean leaves such sites out."]}, {"from_charge": "0", "to_charge": "+1", "above_valence_edge_in_hse06_ev": {"mean": 0.33, "standard_deviation": 0.25, "sites": 6}, "below_conduction_edge_in_hse06_ev": {"mean": 3.44, "standard_deviation": 0.3, "sites": 6}, "above_valence_edge_by_site_in_hse06_ev": [0.77, 0.01, 0.36, 0.22, 0.26, 0.35]}, {"from_charge": "−1", "to_charge": "0", "above_valence_edge_in_hse06_ev": {"mean": 2.54, "standard_deviation": 0.36, "sites": 3}, "below_conduction_edge_in_hse06_ev": {"mean": 1.17, "standard_deviation": 0.18, "sites": 3}, "above_valence_edge_by_site_in_hse06_ev": [null, 2.94, 2.44, null, 2.23, null], "notes_on_hse06": ["At 3 of the 6 sites there is no value, as a carrier lay away from the defect, the orbital nearest the gap wasn't the defect's, the changed state wasn't found on it, or a calculation failed. The mean leaves such sites out."]}], "u_by_charge_in_hse06_ev": {"+1": {"mean": -1.05, "standard_deviation": 0.37, "sites": 5}, "0": {"mean": 2.13, "standard_deviation": 0.73, "sites": 2}}, "states_in_hse06": [{"charge": "+2", "sites_by_where_its_carriers_lie": {"on or beside the defect": 6}, "sites_where_it_is_the_lowest_of_the_charges_tried_somewhere_in_the_gap": 6, "sites_by_unpaired_electrons": {"0": 6}, "sites_with_a_new_bond_between_anions": {"O–S": 6}, "bonds_of_the_added_S": {"W": {"mean_number": 1.3, "mean_length_angstrom": 2.48}, "O": {"mean_number": 1.0, "mean_length_angstrom": 1.65}}, "formation_energy_in_r2scan_ev": {"mean": -0.51, "standard_deviation": 0.68, "sites": 6}}, {"charge": "+1", "sites_by_where_its_carriers_lie": {"on or beside the defect": 5, "some trapped elsewhere in the film": 1}, "sites_where_it_is_the_lowest_of_the_charges_tried_somewhere_in_the_gap": 0, "sites_by_unpaired_electrons": {"1": 6}, "sites_by_element_with_most_spin": {"S": 4, "W": 2}, "sites_with_a_new_bond_between_anions": {"O–S": 2}, "the_guests_spin_and_bonds_are_of": "the 5 of these sites with no carrier elsewhere", "spin_on_the_added_S_where_the_state_has_unpaired_electrons": {"mean": 0.69, "standard_deviation": 0.38, "sites": 5}, "bonds_of_the_added_S": {"W": {"mean_number": 1.4, "mean_length_angstrom": 2.42}, "O": {"mean_number": 0.2, "mean_length_angstrom": 1.64}}, "formation_energy_in_r2scan_ev": {"mean": 1.55, "standard_deviation": 0.47, "sites": 6}}, {"charge": "0", "sites_where_it_is_the_lowest_of_the_charges_tried_somewhere_in_the_gap": 6, "sites_by_unpaired_electrons": {"0": 6}, "bonds_of_the_added_S": {"W": {"mean_number": 1.8, "mean_length_angstrom": 2.4}}, "formation_energy_in_r2scan_ev": {"mean": 2.61, "standard_deviation": 0.32, "sites": 6}}, {"charge": "−1", "sites_by_where_its_carriers_lie": {"some trapped elsewhere in the film": 3, "on or beside the defect": 3}, "sites_where_it_is_the_lowest_of_the_charges_tried_somewhere_in_the_gap": 6, "sites_by_unpaired_electrons": {"1": 6}, "sites_by_element_with_most_spin": {"W": 6}, "the_guests_spin_and_bonds_are_of": "the 3 of these sites with no carrier elsewhere", "spin_on_the_added_S_where_the_state_has_unpaired_electrons": {"mean": -0.04, "standard_deviation": 0.04, "sites": 3}, "bonds_of_the_added_S": {"W": {"mean_number": 2.0, "mean_length_angstrom": 2.41}}, "formation_energy_in_r2scan_ev": {"mean": 5.22, "standard_deviation": 0.27, "sites": 6}}], "film": {"cells": 6, "atoms_in_a_cell": {"O": 81, "W": 27}, "atoms_of_all_its_cells_by_number_of_bonds_in_r2scan": {"O": {"1": 110, "2": 355, "3": 20, "4": 1}, "W": {"4": 9, "5": 70, "6": 83}}, "density_in_r2scan_rvv10_g_per_cm3": 5.28, "static_dielectric_constant_in_r2scan": 15.91, "electronic_dielectric_constant_in_r2scan": 3.56, "gap_in_hse06_ev": 3.77, "gap_in_r2scan_ev": 2.71, "cells_found_to_trap_one_hole_stably_with_nothing_added_in_hse06": "6 of 6", "level_of_that_hole_above_valence_edge_in_hse06_ev": {"mean": 0.99, "standard_deviation": 0.1, "sites": 6}, "cells_found_to_trap_one_electron_stably_with_nothing_added_in_hse06": "6 of 6", "level_of_that_electron_above_valence_edge_in_hse06_ev": {"mean": 3.38, "standard_deviation": 0.18, "sites": 6}}, "run_times": ["a batch of r²SCAN relaxations in our DFT code, 129 runs (108 atoms): 14 to 1,363 s each on 16 vCPUs (AMD EPYC, Intel Xeon).", "a batch of HSE06 relaxations in our DFT code, 46 runs (2 to 108 atoms): 22 to 1,970 s each on 16 vCPUs (AMD EPYC).", "a batch of HSE06 single points in our DFT code, 6 runs (108 atoms): 204 to 5,554 s each on 16 vCPUs (AMD EPYC, Intel Xeon)."]}